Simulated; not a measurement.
{"series": "Monolayers of SnS's type, with Si and Se above, Sn and X below", "what_changes": "the element X", "about": "These values are gathered from the members' own records, and the series may have further members that aren't given here. A pair of members is compared in the methods that have both. The methods disagree on it if two put it in opposite orders, each by more than any stated margin, and it's otherwise too close to tell if one is within that margin. Signs are counted likewise. A percentage is null where the mean size is within the margin. Agreement between methods doesn't show that they're right.", "quantities": [{"quantity": "the size of the polarisation along x, in pC/m", "methods_and_checks": ["Plane-wave PAW DFT in VASP, for free-standing layers with static nuclei, each in its method's own structure. Any values in HSE06 or the RPA are instead single points on the r²SCAN+rVV10 structures. Each layer's type of structure is assumed, and it may never have been made in that form. The layer has two puckered planes, in a rectangular cell of 4 atoms. Its polar shift is the metals' along x (armchair), against the chalcogens that they face across the layer. The barrier is the top of the path over the polar form, with that form's lattice held. A free lattice could instead turn its polar axis by way of the form with the shift along the diagonal, which lies far lower. Polarisations, energies and gaps weren't checked against measurements. r²SCAN+rVV10's polar displacements are 21% off those measured in bulk crystals."], "members": [{"member": "SnSiSSe (Si and Se above, Sn and S below)", "note": "In r²SCAN+rVV10, r²SCAN, PBEsol and LDA another form lies lower. In PBEsol and LDA its energies are single points with 20×20 k-points, which is finer than in most cases. Its own record lists a doubt.", "r²SCAN+rVV10": 500.0, "r²SCAN": 513.0, "PBEsol": 313.0, "LDA": 308.0, "HSE06": 497.0}, {"member": "SnSiSeTe (Si and Se above, Sn and Te below)", "note": "In r²SCAN+rVV10, r²SCAN, PBEsol and LDA another form lies lower. Its own record lists a doubt.", "r²SCAN+rVV10": 481.0, "r²SCAN": 496.0, "PBEsol": 368.0, "LDA": 366.0, "HSE06": 478.0}, {"member": "SnSiSe₂ (Si and Se above, Sn and Se below)", "note": "In r²SCAN+rVV10, r²SCAN, PBEsol and LDA another form lies lower. In LDA its energies are single points with 20×20 k-points, which is finer than in most cases. Its own record lists a doubt.", "r²SCAN+rVV10": 495.0, "r²SCAN": 509.0, "PBEsol": 328.0, "LDA": 323.0, "HSE06": 492.0}], "agreement": {"margin": 2.0, "all methods": {"on_each_member's_sign": {"agree": 3, "disagree": 0}, "on_each_pair's_order": {"agree": 0, "disagree": 3}}, "r²SCAN against r²SCAN+rVV10": {"on_each_member's_sign": {"agree": 3, "disagree": 0}, "on_each_pair's_order": {"agree": 3, "disagree": 0}, "mean_difference": 14.0, "mean_absolute_difference_as_percent_of_the_mean_size": 2.8, "mean_absolute_difference_in_changes_between_members_as_percent_of_their_mean_size": 10.5}, "PBEsol against r²SCAN+rVV10": {"on_each_member's_sign": {"agree": 3, "disagree": 0}, "on_each_pair's_order": {"agree": 0, "disagree": 3}, "mean_difference": -156.0, "mean_absolute_difference_as_percent_of_the_mean_size": 31.6, "mean_absolute_difference_in_changes_between_members_as_percent_of_their_mean_size": 389.5}, "LDA against r²SCAN+rVV10": {"on_each_member's_sign": {"agree": 3, "disagree": 0}, "on_each_pair's_order": {"agree": 0, "disagree": 3}, "mean_difference": -160.0, "mean_absolute_difference_as_percent_of_the_mean_size": 32.5, "mean_absolute_difference_in_changes_between_members_as_percent_of_their_mean_size": 405.3}, "HSE06 against r²SCAN+rVV10": {"on_each_member's_sign": {"agree": 3, "disagree": 0}, "on_each_pair's_order": {"agree": 3, "disagree": 0}, "mean_difference": -3.0, "mean_absolute_difference_as_percent_of_the_mean_size": 0.6, "mean_absolute_difference_in_changes_between_members_as_percent_of_their_mean_size": 0.0}}}, {"quantity": "the barrier to uniform reversal with the lattice held, in meV per cell", "methods_and_checks": ["Plane-wave PAW DFT in VASP, for free-standing layers with static nuclei, each in its method's own structure. Any values in HSE06 or the RPA are instead single points on the r²SCAN+rVV10 structures. Each layer's type of structure is assumed, and it may never have been made in that form. The layer has two puckered planes, in a rectangular cell of 4 atoms. Its polar shift is the metals' along x (armchair), against the chalcogens that they face across the layer. The barrier is the top of the path over the polar form, with that form's lattice held. A free lattice could instead turn its polar axis by way of the form with the shift along the diagonal, which lies far lower. Polarisations, energies and gaps weren't checked against measurements. r²SCAN+rVV10's polar displacements are 21% off those measured in bulk crystals."], "members": [{"member": "SnSiSSe (Si and Se above, Sn and S below)", "note": "In r²SCAN+rVV10, r²SCAN, PBEsol and LDA another form lies lower. In PBEsol and LDA its energies are single points with 20×20 k-points, which is finer than in most cases. Its own record lists a doubt.", "r²SCAN+rVV10": 538.82, "r²SCAN": 637.37, "PBEsol": 55.81, "LDA": 46.38, "HSE06": 545.77}, {"member": "SnSiSeTe (Si and Se above, Sn and Te below)", "note": "In r²SCAN+rVV10, r²SCAN, PBEsol and LDA another form lies lower. Its own record lists a doubt.", "r²SCAN+rVV10": 706.39, "r²SCAN": 819.7, "PBEsol": 247.52, "LDA": 213.24, "HSE06": 757.37}, {"member": "SnSiSe₂ (Si and Se above, Sn and Se below)", "note": "In r²SCAN+rVV10, r²SCAN, PBEsol and LDA another form lies lower. In LDA its energies are single points with 20×20 k-points, which is finer than in most cases. Its own record lists a doubt.", "r²SCAN+rVV10": 620.1, "r²SCAN": 725.51, "PBEsol": 104.17, "LDA": 87.44, "HSE06": 633.97}], "agreement": {"margin": 0.5, "all methods": {"on_each_member's_sign": {"agree": 3, "disagree": 0}, "on_each_pair's_order": {"agree": 3, "disagree": 0}}, "r²SCAN against r²SCAN+rVV10": {"on_each_member's_sign": {"agree": 3, "disagree": 0}, "on_each_pair's_order": {"agree": 3, "disagree": 0}, "mean_difference": 106.0, "mean_absolute_difference_as_percent_of_the_mean_size": 17.0, "mean_absolute_difference_in_changes_between_members_as_percent_of_their_mean_size": 8.8}, "PBEsol against r²SCAN+rVV10": {"on_each_member's_sign": {"agree": 3, "disagree": 0}, "on_each_pair's_order": {"agree": 3, "disagree": 0}, "mean_difference": -486.0, "mean_absolute_difference_as_percent_of_the_mean_size": 78.2, "mean_absolute_difference_in_changes_between_members_as_percent_of_their_mean_size": 34.1}, "LDA against r²SCAN+rVV10": {"on_each_member's_sign": {"agree": 3, "disagree": 0}, "on_each_pair's_order": {"agree": 3, "disagree": 0}, "mean_difference": -506.0, "mean_absolute_difference_as_percent_of_the_mean_size": 81.4, "mean_absolute_difference_in_changes_between_members_as_percent_of_their_mean_size": 24.0}, "HSE06 against r²SCAN+rVV10": {"on_each_member's_sign": {"agree": 3, "disagree": 0}, "on_each_pair's_order": {"agree": 3, "disagree": 0}, "mean_difference": 23.9, "mean_absolute_difference_as_percent_of_the_mean_size": 3.8, "mean_absolute_difference_in_changes_between_members_as_percent_of_their_mean_size": 26.3}}}, {"quantity": "the energy with no polar shift over the polar form's, on that form's lattice, in meV per cell", "methods_and_checks": ["Plane-wave PAW DFT in VASP, for free-standing layers with static nuclei, each in its method's own structure. Any values in HSE06 or the RPA are instead single points on the r²SCAN+rVV10 structures. Each layer's type of structure is assumed, and it may never have been made in that form. The layer has two puckered planes, in a rectangular cell of 4 atoms. Its polar shift is the metals' along x (armchair), against the chalcogens that they face across the layer. The barrier is the top of the path over the polar form, with that form's lattice held. A free lattice could instead turn its polar axis by way of the form with the shift along the diagonal, which lies far lower. Polarisations, energies and gaps weren't checked against measurements. r²SCAN+rVV10's polar displacements are 21% off those measured in bulk crystals."], "members": [{"member": "SnSiSSe (Si and Se above, Sn and S below)", "note": "In r²SCAN+rVV10, r²SCAN, PBEsol and LDA another form lies lower. In PBEsol and LDA its energies are single points with 20×20 k-points, which is finer than in most cases. Its own record lists a doubt.", "r²SCAN+rVV10": 618.72, "r²SCAN": 769.64, "PBEsol": 72.79, "LDA": 60.93, "HSE06": 647.84}, {"member": "SnSiSeTe (Si and Se above, Sn and Te below)", "note": "In r²SCAN+rVV10, r²SCAN, PBEsol and LDA another form lies lower. Its own record lists a doubt.", "r²SCAN+rVV10": 876.47, "r²SCAN": 1052.34, "PBEsol": 353.72, "LDA": 308.45, "HSE06": 928.56}, {"member": "SnSiSe₂ (Si and Se above, Sn and Se below)", "note": "In r²SCAN+rVV10, r²SCAN, PBEsol and LDA another form lies lower. In LDA its energies are single points with 20×20 k-points, which is finer than in most cases. Its own record lists a doubt.", "r²SCAN+rVV10": 711.9, "r²SCAN": 871.91, "PBEsol": 147.55, "LDA": 124.12, "HSE06": 735.69}], "agreement": {"margin": 0.5, "all methods": {"on_each_member's_sign": {"agree": 3, "disagree": 0}, "on_each_pair's_order": {"agree": 3, "disagree": 0}}, "r²SCAN against r²SCAN+rVV10": {"on_each_member's_sign": {"agree": 3, "disagree": 0}, "on_each_pair's_order": {"agree": 3, "disagree": 0}, "mean_difference": 162.0, "mean_absolute_difference_as_percent_of_the_mean_size": 22.1, "mean_absolute_difference_in_changes_between_members_as_percent_of_their_mean_size": 9.7}, "PBEsol against r²SCAN+rVV10": {"on_each_member's_sign": {"agree": 3, "disagree": 0}, "on_each_pair's_order": {"agree": 3, "disagree": 0}, "mean_difference": -544.0, "mean_absolute_difference_as_percent_of_the_mean_size": 74.0, "mean_absolute_difference_in_changes_between_members_as_percent_of_their_mean_size": 16.1}, "LDA against r²SCAN+rVV10": {"on_each_member's_sign": {"agree": 3, "disagree": 0}, "on_each_pair's_order": {"agree": 3, "disagree": 0}, "mean_difference": -571.0, "mean_absolute_difference_as_percent_of_the_mean_size": 77.6, "mean_absolute_difference_in_changes_between_members_as_percent_of_their_mean_size": 11.6}, "HSE06 against r²SCAN+rVV10": {"on_each_member's_sign": {"agree": 3, "disagree": 0}, "on_each_pair's_order": {"agree": 3, "disagree": 0}, "mean_difference": 35.0, "mean_absolute_difference_as_percent_of_the_mean_size": 4.8, "mean_absolute_difference_in_changes_between_members_as_percent_of_their_mean_size": 11.0}}}, {"quantity": "the polar shift along x, in Å", "methods_and_checks": ["Plane-wave PAW DFT in VASP, for free-standing layers with static nuclei, each in its method's own structure. Any values in HSE06 or the RPA are instead single points on the r²SCAN+rVV10 structures. Each layer's type of structure is assumed, and it may never have been made in that form. The layer has two puckered planes, in a rectangular cell of 4 atoms. Its polar shift is the metals' along x (armchair), against the chalcogens that they face across the layer. The barrier is the top of the path over the polar form, with that form's lattice held. A free lattice could instead turn its polar axis by way of the form with the shift along the diagonal, which lies far lower. Polarisations, energies and gaps weren't checked against measurements. r²SCAN+rVV10's polar displacements are 21% off those measured in bulk crystals."], "members": [{"member": "SnSiSSe (Si and Se above, Sn and S below)", "note": "In r²SCAN+rVV10, r²SCAN, PBEsol and LDA another form lies lower. In PBEsol and LDA its energies are single points with 20×20 k-points, which is finer than in most cases. Its own record lists a doubt.", "r²SCAN+rVV10": 0.626, "r²SCAN": 0.687, "PBEsol": 0.298, "LDA": 0.281}, {"member": "SnSiSeTe (Si and Se above, Sn and Te below)", "note": "In r²SCAN+rVV10, r²SCAN, PBEsol and LDA another form lies lower. Its own record lists a doubt.", "r²SCAN+rVV10": 0.675, "r²SCAN": 0.747, "PBEsol": 0.444, "LDA": 0.421}, {"member": "SnSiSe₂ (Si and Se above, Sn and Se below)", "note": "In r²SCAN+rVV10, r²SCAN, PBEsol and LDA another form lies lower. In LDA its energies are single points with 20×20 k-points, which is finer than in most cases. Its own record lists a doubt.", "r²SCAN+rVV10": 0.638, "r²SCAN": 0.702, "PBEsol": 0.34, "LDA": 0.32}], "agreement": {"margin": 0.01, "all methods": {"on_each_member's_sign": {"agree": 3, "disagree": 0}, "on_each_pair's_order": {"agree": 3, "disagree": 0}}, "r²SCAN against r²SCAN+rVV10": {"on_each_member's_sign": {"agree": 3, "disagree": 0}, "on_each_pair's_order": {"agree": 3, "disagree": 0}, "mean_difference": 0.0657, "mean_absolute_difference_as_percent_of_the_mean_size": 10.2, "mean_absolute_difference_in_changes_between_members_as_percent_of_their_mean_size": 22.4}, "PBEsol against r²SCAN+rVV10": {"on_each_member's_sign": {"agree": 3, "disagree": 0}, "on_each_pair's_order": {"agree": 3, "disagree": 0}, "mean_difference": -0.286, "mean_absolute_difference_as_percent_of_the_mean_size": 44.2, "mean_absolute_difference_in_changes_between_members_as_percent_of_their_mean_size": 198.0}, "LDA against r²SCAN+rVV10": {"on_each_member's_sign": {"agree": 3, "disagree": 0}, "on_each_pair's_order": {"agree": 3, "disagree": 0}, "mean_difference": -0.306, "mean_absolute_difference_as_percent_of_the_mean_size": 47.3, "mean_absolute_difference_in_changes_between_members_as_percent_of_their_mean_size": 185.7}}}, {"quantity": "the gap, in eV", "methods_and_checks": ["Plane-wave PAW DFT in VASP, for free-standing layers with static nuclei, each in its method's own structure. Any values in HSE06 or the RPA are instead single points on the r²SCAN+rVV10 structures. Each layer's type of structure is assumed, and it may never have been made in that form. The layer has two puckered planes, in a rectangular cell of 4 atoms. Its polar shift is the metals' along x (armchair), against the chalcogens that they face across the layer. The barrier is the top of the path over the polar form, with that form's lattice held. A free lattice could instead turn its polar axis by way of the form with the shift along the diagonal, which lies far lower. Polarisations, energies and gaps weren't checked against measurements. r²SCAN+rVV10's polar displacements are 21% off those measured in bulk crystals."], "members": [{"member": "SnSiSSe (Si and Se above, Sn and S below)", "note": "In r²SCAN+rVV10, r²SCAN, PBEsol and LDA another form lies lower. In PBEsol and LDA its energies are single points with 20×20 k-points, which is finer than in most cases. Its own record lists a doubt.", "r²SCAN+rVV10": 1.103, "r²SCAN": 1.253, "PBEsol": 0.582, "PBEsol with spin–orbit coupling": 0.52, "LDA": 0.555, "HSE06": 1.421}, {"member": "SnSiSeTe (Si and Se above, Sn and Te below)", "note": "In r²SCAN+rVV10, r²SCAN, PBEsol and LDA another form lies lower. Its own record lists a doubt.", "r²SCAN+rVV10": 1.026, "r²SCAN": 1.124, "PBEsol": 0.524, "PBEsol with spin–orbit coupling": 0.451, "LDA": 0.512, "HSE06": 1.235}, {"member": "SnSiSe₂ (Si and Se above, Sn and Se below)", "note": "In r²SCAN+rVV10, r²SCAN, PBEsol and LDA another form lies lower. In LDA its energies are single points with 20×20 k-points, which is finer than in most cases. Its own record lists a doubt.", "r²SCAN+rVV10": 1.058, "r²SCAN": 1.193, "PBEsol": 0.524, "PBEsol with spin–orbit coupling": 0.472, "LDA": 0.503, "HSE06": 1.351}], "agreement": {"margin": 0.02, "all methods": {"on_each_member's_sign": {"agree": 3, "disagree": 0}, "on_each_pair's_order": {"agree": 2, "disagree": 0, "too_close_to_tell": 1}}, "r²SCAN against r²SCAN+rVV10": {"on_each_member's_sign": {"agree": 3, "disagree": 0}, "on_each_pair's_order": {"agree": 3, "disagree": 0}, "mean_difference": 0.128, "mean_absolute_difference_as_percent_of_the_mean_size": 12.0, "mean_absolute_difference_in_changes_between_members_as_percent_of_their_mean_size": 67.5}, "PBEsol against r²SCAN+rVV10": {"on_each_member's_sign": {"agree": 3, "disagree": 0}, "on_each_pair's_order": {"agree": 2, "disagree": 0, "too_close_to_tell": 1}, "mean_difference": -0.519, "mean_absolute_difference_as_percent_of_the_mean_size": 48.9, "mean_absolute_difference_in_changes_between_members_as_percent_of_their_mean_size": 41.6}, "PBEsol with spin–orbit coupling against r²SCAN+rVV10": {"on_each_member's_sign": {"agree": 3, "disagree": 0}, "on_each_pair's_order": {"agree": 3, "disagree": 0}, "mean_difference": -0.581, "mean_absolute_difference_as_percent_of_the_mean_size": 54.7, "mean_absolute_difference_in_changes_between_members_as_percent_of_their_mean_size": 14.3}, "LDA against r²SCAN+rVV10": {"on_each_member's_sign": {"agree": 3, "disagree": 0}, "on_each_pair's_order": {"agree": 2, "disagree": 0, "too_close_to_tell": 1}, "mean_difference": -0.539, "mean_absolute_difference_as_percent_of_the_mean_size": 50.7, "mean_absolute_difference_in_changes_between_members_as_percent_of_their_mean_size": 53.2}, "HSE06 against r²SCAN+rVV10": {"on_each_member's_sign": {"agree": 3, "disagree": 0}, "on_each_pair's_order": {"agree": 3, "disagree": 0}, "mean_difference": 0.273, "mean_absolute_difference_as_percent_of_the_mean_size": 25.7, "mean_absolute_difference_in_changes_between_members_as_percent_of_their_mean_size": 141.6}}}]}